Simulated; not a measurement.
{"formula": "CePtIn", "space_group": "P-62m", "property": "electron–phonon coupling and superconductivity", "method": {"name": "An attempt at harmonic phonons and their coupling to the electrons by linear response in r²SCAN, without spin–orbit coupling, and then at the isotropic Eliashberg equations, with an assumed μ* of 0.13, the conventional value (arXiv:cond-mat/9604124), which we take at the phonons' root mean square energy", "program": "dft", "known_error": "In our tests on 39 superconductors it gave 0.3 to 5.5 times the measured transition temperature, and typically 1.3 times, on 20 its λ was typically 1.5 times the value inferred from experiment, and a few metals that hardly superconduct, or don't, got transitions of up to 12 K, but no crystal in those tests has f electrons among its bands."}, "notes": ["The remaining notes are on the crystal's structure and ground state.", "r²SCAN leaves the 4f electron of trivalent Ce at the Fermi level, which can make an insulator a metal. A partly filled 4f shell has several states in r²SCAN, and a calculation can end in one that is up to 0.1 eV per atom above the lowest.", "r²SCAN can give a metal moments that are too large, or that the real one lacks, and can choose the wrong order."], "caution": "Some of these results are doubtful; see the notes after them.", "values": {"electron_phonon_coupling_lambda": null, "superconducting_temperature_K": null}, "structure": {"cell": {"a": 7.715, "c": 4.045}, "sites": [["Ce", "3f", 0.4131, 0, 0], ["Pt", "1a", 0, 0, 0], ["Pt", "2d", "1/3", "2/3", 0.5], ["In", "3g", 0.7497, 0, 0.5]], "relaxed_in": "r²SCAN", "starting_structure": "a calculated one from the Materials Project"}, "ground_state": {"method": "r²SCAN", "program": "dft", "energy_above_hull_meV_per_atom": 0, "magnetic_order": "ferromagnetic", "kind_of_order_is_decided_in_this_method": false}, "notes_on_the_results": {"notes": ["No value is given. The ground state has moments, which a run in PBEsol didn't keep, and this calculation is of the crystal without them.", "The run's numbers follow all the same. They may be far off.", "The DFT code relaxed the crystal again in r²SCAN, where its volume is 2.8% smaller and its cell's proportions change by 3%. Linear response gave its harmonic phonons and their coupling to the electrons, on a mesh that stands for a supercell 12 Å wide. The electrons' smearing of 0.4 eV, with which the phonons were calculated, can hide a weak charge-density wave. For the sums over the Fermi surface, the phonons and their coupling were interpolated onto a much denser mesh.", "Coupling: λ = 0.08, with 0.62 states per eV per atom at r²SCAN's Fermi level. The density of states is averaged over much less than 0.1 eV, and a mean over that range differs from it. The phonons that couple have a logarithmic mean of 8.8 meV and a root mean square of 11.1 meV, so λ⟨ω²⟩ = 10 meV². That product goes inversely as the mass of the atoms that move, so it weighs light atoms most, and compares the strength of scattering only between crystals of like masses. The highest phonon is 22.2 meV.", "Phonons under 9.7 meV give half of λ. By wavevector, the 27% of the zone that couples most strongly gives half. The three lowest of the 27 branches give 26%. By the atoms that move, Ce gives 0.03, Pt gives 0.03 and In gives 0.02.", "Transition: the isotropic Eliashberg equations give none down to 0.1 K with an assumed repulsion of μ* = 0.13, or even 0.10.", "The coupling makes the electrons 1 + λ = 1.08 times as heavy, and with that their heat capacity over the temperature is γ = 4.70 mJ/(mol K²) per formula unit. The bands alone give a plasma energy of E = 1.5 eV and a Fermi speed of v = 0.18 × 10⁶ m/s, in the mean over directions. With no isotropic transition, no gap, penetration depth or coherence length is given.", "With an eighth of the points on the mesh for the Fermi surface, λ comes out within 1%. The density of states on the mesh for the Fermi surface is 8% below the converged one, so λ is probably about as much too low. The figure that is given for the states at the Fermi level is the converged one, and not the mesh's. There were 2 runs, in which the phonons' mesh, the k-points and the Fermi surface's mesh stood for supercells of the following widths. At 12, 37 and 98 Å, the Fermi surface wasn't well resolved, and λ was 0.079. The run at 12, 37 and 147 Å gave this result. The phonons' own mesh wasn't refined. At q = (0, 0, 0.5) and q = (0.5, 0, 0.5) in the reciprocal axes of the cell that is given, where a distortion would double the primitive cell, the phonons are merely interpolated, so an instability there could be missed.", "r²SCAN treats the f electrons of Ce as ordinary band electrons, which is wrong where they are nearly localised. Their repulsion, which is left out, makes them heavier, and can break pairs or bind them without phonons, so the real heat capacity and transition may be quite different. Spin–orbit coupling is left out, which may matter with Ce and Pt.", "The remaining notes are on the crystal's structure and ground state.", "Learned potentials relaxed some other structures of this formula and put them higher, and DFT didn't calculate them, so one may still be lower.", "The magnetic order is undecided, since the lowest states are too close to rank with confidence."]}, "run_times": {"this_property": ["r²SCAN single point, 2 runs (9 atoms): 11 s (54 k-points) and 27 s (588 k-points) on 4 vCPUs (AMD EPYC).", "r²SCAN relaxation (9 atoms, 225 k-points, 6 steps): 29 s on 4 vCPUs (AMD EPYC).", "r²SCAN DFPT electron–phonon coupling with its ground state, Boltzmann resistivity and Eliashberg equations, 2 runs (9 atoms, 324 k-points, 12-point q-mesh): 13 min (6,144-point fine k- and q-mesh) and 20 min (20,736-point fine k- and q-mesh) on 60 vCPUs (AMD EPYC).", "Together these used 33 vCPU-hours."]}}